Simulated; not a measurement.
{"formula": "Cs2NiSF6", "space_group": "I4/mmm", "property": "refractive index and optical absorption", "method": {"name": "r²SCAN+U by independent particles, moved to HSE06's gap, without excitons, local fields, phonons or spin–orbit coupling", "program": "dft", "known_error": "We have no test on magnets, and in our tests on 54 other crystals with direct gaps over 1.2 eV, it missed the refractive index measured below the gap by 3% on average."}, "notes": ["In a magnet one shift for all transitions is crude, and those within an ion's own shell, which colour many such crystals, are missing.", "The onsets share the error of HSE06's gap. In our tests on 44 magnetic insulators of 3d metals, HSE06 missed the measured gap, mostly an edge of absorption, by 0.7 eV on average, and was usually too wide.", "The remaining notes are on the crystal's structure and ground state.", "In our tests on five chlorides and bromides, the gap in r²SCAN with a U was up to 1.5 eV too narrow. We have tested no fluoride, whose gap may be several eV too narrow.", "r²SCAN+U can choose the wrong magnetic order, or give one to a crystal that really has none."], "caution": "Some of these results are doubtful; see the notes after them.", "values": {"refractive_index_at_long_wavelengths": 1.66, "electronic_permittivity": 2.75, "refractive_index_at_589_nm": 1.68, "refractive_index_at_589_nm_by_polarisation": {"across c": 1.74, "along c": 1.55}, "birefringence_at_long_wavelengths": 0.177, "birefringence_at_589_nm": 0.195, "abbe_number": 38, "onset_of_direct_absorption_at_1_per_μm_eV": 4.4, "onset_above_band_gap_eV": 0.32, "onset_of_direct_absorption_at_10_per_μm_eV": 5.31, "direct_absorption_at_589_nm_per_μm": 0, "efficiency_of_an_ideal_solar_cell_0.5_μm_thick_by_direct_absorption_percent": 0.0}, "structure": {"cell": {"a": 5.684, "c": 10.892}, "sites": [["Cs", "4d", 0, 0.5, 0.25], ["Ni", "2a", 0, 0, 0], ["S", "2b", 0, 0, 0.5], ["F", "4e", 0, 0, 0.1745], ["F", "8h", 0.2612, 0.2612, 0]], "relaxed_in": "r²SCAN+U (U = 2.4 eV on Ni)", "starting_structure": "a calculated one from the Alexandria database"}, "ground_state": {"method": "r²SCAN+U", "program": "dft", "energy_above_hull_meV_per_atom": 178, "magnetic_order": "antiferromagnetic"}, "notes_on_the_results": {"notes": ["Every transition is moved up by 1.29 eV, which makes the least direct gap 4.12 eV, as in HSE06. The band gap in HSE06 is 4.07 eV, and without phonons nothing is absorbed between the two.", "The transition across r²SCAN+U's least direct gap is forbidden or nearly so: its Kane energy 2|p|²/m is under 0.01 eV. No transition at that point up to 3.0 eV higher has a mean Kane energy of 1 eV.", "Some polarisation reaches 1 per μm at 4.29 eV, and each has done so by 5.30 eV. But they don't all reach it at once until 5.74 eV. By axis, it is first reached at 5.21 eV across c and 4.29 eV along c.", "Up to 11 eV, the mean ε₂, smoothed by 0.1 eV, has peaks of 2.2 at 6.6 eV, 1.8 at 7.1 eV, 1.6 at 8.3 eV and 1.5 at 9.7 eV.", "The order of its spins splits polarisations that the given structure makes alike, so the spread of the onsets is unsure, and the birefringence may owe something to that order."]}, "run_times": {"this_property": ["HSE06 single point with band energies (20 atoms, 25 k-points, bands at 9 k-points, spin-polarised): 56 s on 16 vCPUs (Intel Xeon).", "r²SCAN+U single point with independent-particle optics (20 atoms, 128 k-points, 64-point k-mesh for the optics, 165 bands, k·p interpolation between the k-points, spin-polarised): 28 s on 16 vCPUs (AMD EPYC).", "r²SCAN+U single point with independent-particle optics (20 atoms, 128 k-points, 1 k-point for the optics, 45 empty bands, spin-polarised): 69 s on 16 vCPUs (Intel Xeon).", "Together these used 41 vCPU-minutes."]}}